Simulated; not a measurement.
{"formula": "BaAlGe", "space_group": "P6_3/mmc", "property": "Bader charges", "method": {"name": "r²SCAN, with Bader's analysis of the density", "program": "our DFT code", "known_error": "In our tests on over 100 crystals, our DFT code's and VASP's mean charges of an element differed by 0.01 e in the median, and by about 0.3 e at most, in perchlorates, where our DFT code's match a calculation with all the electrons."}, "notes": ["A Bader charge is not an oxidation state: in a salt it's usually smaller, and in an alloy it also counts how the atoms share the space.", "Our own script averages the atoms' charges, and gives any maximum of the density on a bond between two like atoms of a non-metal or metalloid to those atoms.", "Electrons between the atoms, as in an electride, count as an atom's unless the density has a maximum there."], "structure": {"cell": {"a": 4.348, "c": 20.846}, "sites": [["Ba", "2a", 0, 0, 0], ["Ba", "2b", 0, 0, 0.25], ["Al", "4f", "1/3", "2/3", 0.1269], ["Ge", "4f", "1/3", "2/3", 0.6229]], "relaxed_in": "r²SCAN", "starting_structure": "a calculated one from the Alexandria database"}, "values": {"mean_charges_e": {"Ba": 1.16, "Al": 1.04, "Ge": -2.2}, "mean_basin_volumes_Å3": {"Ba": 29.7, "Al": 16.9, "Ge": 38.8}}, "ground_state": {"method": "r²SCAN", "program": "our DFT code", "energy_above_hull_meV_per_atom": 0, "magnetic_order": "none"}, "run_times": {"this_property": ["Our DFT code, r²SCAN single point with Bader charges (12 atoms, 432 k-points): 26 s on 4 vCPUs (AMD EPYC)."]}}